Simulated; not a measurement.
{"fragment": "SiH2Cl", "formula": "SiH2Cl", "covered_by": "F*, 21 in the cell, or 15.4 a nm²", "face": "C54-TiSi₂(111)", "about": "Part of a network of reactions for the thermal atomic layer deposition of TiSi2 on itself. The slab was cut from the crystal at rev-vdW-DF2's lattice (a = 4.805, b = 8.267, c = 8.541 Å), and is 6.9 Å thick, with its lowest 42% of atoms held and Si outermost. In rev-vdW-DF2 it had the lowest surface energy of 26 endings of 9 low-index faces that aren't polar, each in its smallest cell, at chemical potentials midway between those of the film's equilibria with its two neighbouring solids. In rev-vdW-DF2's tests of this slab with Cl, CO and an adatom, a finer k-mesh than the energies' moved an energy of adsorption by up to 0.01 eV (1.1%), a wider cell (where the site was the same) by 0.006 eV (0.5%), and more held layers by 0.04 eV (3.5%), where the percentages are of those energies' mean size. The film is taken to be this form of the crystal, though it may grow in another, or be amorphous.", "method": "Plane-wave PAW DFT in our DFT code. rev-vdW-DF2 made the structures and vibrations, from starts that learned potentials proposed, and r²SCAN+rVV10, optB88-vdW and RPBE are single points on those structures. optB88-vdW is close kin to rev-vdW-DF2, so their agreement shows little. RPBE has no dispersion, so it binds large fragments too weakly, to the slab and to each other. A star marks what is adsorbed. Energies are electronic, with no zero-point energy unless they say so. PET-MAD ran with D3 dispersion. The slab is Ti24Si48, with its lowest 30 atoms held, in a cell of 1.36 nm² by 25 Å, with a dipole correction. Its k-mesh is 2×2 shifted for structures and 3×3 for energies, which are extrapolated from a Gaussian smearing of 0.2 eV. Each energy had a search for lower electronic states. rev-vdW-DF2's also tested for a magnet, and the other methods have spin only where it found one. In a bond or a structure the slab's atoms are marked (s) and the layer's (l), and z is from the slab's highest atom under the layer alone. Atoms count as bonded within 1.22 times the sum of their covalent radii plus 0.1 Å, and hollows of different stacking aren't told apart. Wavenumbers are with the slab held still, so by the reduced mass the stretch of a bond to one of its atoms is too low, by up to about half where that atom is much the lighter. The layer is held still too, so the stretch of a heavy atom's bond to one of its light atoms can be several times too low. The layer's copies are spectators, and whatever the equation names is added to them. Every structure has that same count, which stay whole on the slab but are arranged anew, and its energy is taken against the layer alone, as its own search arranged it, which needn't be the lowest way. What is added can squeeze the spectators into the rest of a small cell, which can cost more than on a wide face at this coverage. Only a metal atom that is added, bare or in a complex, may bond to spectators, and not if one of its ligands is their like. Any other bond to one counts as another species, and so as another step. Whether such a layer would form, or last at a process's temperature, isn't tested here.", "the_layer_alone_in_rev-vdW-DF2": {"copies_by_their_bonds": {"F to 1 Si and 1 Ti": 11, "F to 1 Si": 9, "F to 2 Ti": 1}, "it_rebuilds_the_face": "It moves atoms of the slab by up to about 1.7 Å."}, "known_errors": ["Against 9 binding energies of H, O and small molecules on Ru, Rh and Ir, derived from measurements, the mean absolute error was 0.33 eV (29% of the mean size) in rev-vdW-DF2, 0.49 (43%) in r²SCAN+rVV10, 0.33 (29%) in optB88-vdW and 0.29 (25%) in RPBE. In rev-vdW-DF2, all of them were too strong. RPBE's error is mostly that of NH₃ and two alkanes, which it binds too weakly or not at all. In rev-vdW-DF2, 7 differences between them of over 0.2 eV (0.61 on average) were 25% off, and 100% had the right sign. So rev-vdW-DF2 missed our pass mark (0.2 eV and 25%, with differences under 50% off and 85% right in sign). Trends between faces are barely tested. No measured case had a halogen, a precursor or a large ligand, or was on Mo or a compound.", "That check is of clean faces. Among spectators only two values were checked, water's binding among O on Ru and CO's barrier to burning among O on Rh (with 0.44 of a layer, against the measured 0.5), and the mean absolute error was 0.18 eV (20% of the mean size) in rev-vdW-DF2, 0.33 (37%) in r²SCAN+rVV10, 0.18 (21%) in optB88-vdW and 0.27 (30%) in RPBE. These are too few for a pass.", "A lower arrangement may exist. A fragment that is no step's reactant has seldom had such a start.", "Of 161 random states and tops on covered faces, a search twice as long from another seed found one lower by over 0.1 eV for 29 (18%), by 1.12 eV at most, and only a higher one for 25. It found one for 1 of the 2 that had none.", "In 14 random cases with no spin in the narrower cells, VASP's r²SCAN+rVV10 gave the saddles' heights over their two ends within 0.008 eV of this program's on average (1.0% of their mean size), and 0.04 eV at worst."], "search": "The learned potential PET-MAD relaxed 124 starts, and then 64 changes to the lowest. Some were set aside, as a spectator rose out of contact with the slab (18 starts); one of the slab's atoms left its site (10 starts); it broke up (9 starts); it bonded to a spectator (3 starts). Another learned potential relaxed the lowest again. DFT relaxed 4 of the proposed structures.", "reaction": "SiH4(g) + HCl(g) → SiH2Cl* + 1.5 H2(g)", "its_energy_eV": {"covered": {"r²SCAN+rVV10": -1.01, "optB88-vdW": -1.05, "RPBE": -0.98, "signs": "agree"}, "clean": {"rev-vdW-DF2": -1.35, "r²SCAN+rVV10": -1.34, "optB88-vdW": -1.35, "RPBE": -0.68}}, "rise_from_the_clean_face_eV": {"rev-vdW-DF2": 0.41, "r²SCAN+rVV10": 0.32, "optB88-vdW": 0.3, "RPBE": -0.29, "range": "0.70 eV, 212% of their mean size (0.11 eV without RPBE)", "signs": "differ, but only by RPBE's"}, "in_rev-vdW-DF2": {"bonded": "Si to 1 Si", "bonded_on_the_clean_face": "Si to 2 Si and 1 Ti", "bonds_to_the_slab_Å": {"Si1–Si(s)": [2.35]}, "own_bonds_Å": {"Si1–H2": 1.48, "Si1–H3": 1.48, "Si1–Cl4": 2.06}, "bader_charge_e": 0.55, "bader_charges_e": {"Si1": 2.48, "H2": -0.6, "H3": -0.61, "Cl4": -0.73}, "work_function_eV": {"the_layer_alone": 6.1, "with_it": 5.49}, "wavenumbers_cm-1": "24 44 85 113 313 471 539 683 789 890 2195 2218", "to_the_nearest_spectators_Å": ["Si1–F(l) 2.90", "Si1–F(l) 3.34", "Si1–F(l) 3.35"], "structure_Å": "Si1 0.00 0.00 2.91; H2 0.48 1.40 2.89; H3 -1.47 -0.13 3.08; Cl4 0.99 -1.08 4.35; Si(s) 0.59 -0.97 0.85; F(l) -1.21 1.17 0.55; F(l) 1.20 0.11 -0.21; F(l) 1.66 -2.14 0.93"}, "notes_on_the_results": {"doubts": ["SiH2Cl*, with the layer, moves an atom of the slab by about 2.26 Å, so it doesn't simply lie on the face as that was cut.", "In rev-vdW-DF2 1 of 4 starts of SiH2Cl* didn't stay as they were. The lowest of those moved an atom of the surface by 2.7 Å, 0.08 eV above the given state."]}, "run_times": ["a search for a fragment's layers with the learned potential PET-MAD (102 atoms): 4,499 s on 16 vCPUs (AMD EPYC).", "anneals by molecular dynamics, and relaxations with a learned potential, and not DFT (93 atoms): 82 s on one shared H100.", "relaxations with a learned potential, and not DFT, 2 runs (93 to 97 atoms): 3 to 4 s each on one shared H100.", "rev-vdW-DF2 relaxation of a slab in our DFT code, 9 runs (93 to 97 atoms): 66 to 908 s each on 16 vCPUs (AMD EPYC, Intel Xeon).", "rev-vdW-DF2 single point on a slab in our DFT code, with a search for lower electronic states, 6 runs (93 to 97 atoms): 33 to 748 s each on 16 vCPUs (AMD EPYC, Intel Xeon).", "a search for a fragment's poses with the learned potential PET-MAD (76 atoms): 168 s on 16 vCPUs (AMD EPYC).", "a search for a fragment's poses among spectators with the learned potential PET-MAD (97 atoms): 983 s on 16 vCPUs (AMD EPYC).", "r²SCAN+rVV10 single point on a slab in our DFT code, with a search for lower electronic states, 3 runs (93 to 97 atoms): 103 to 376 s each on 16 vCPUs (AMD EPYC, Intel Xeon).", "optB88-vdW single point on a slab in our DFT code, with a search for lower electronic states, 3 runs (93 to 97 atoms): 44 to 48 s each on 16 vCPUs (AMD EPYC).", "RPBE single point on a slab in our DFT code, with a search for lower electronic states, 3 runs (93 to 97 atoms): 42 to 82 s each on 16 vCPUs (Intel Xeon).", "rev-vdW-DF2 force constants of an adsorbate by finite differences in our DFT code (97 atoms): 327 s on 16 vCPUs (AMD EPYC)."]}